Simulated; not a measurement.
{"formula": "ZnSnSb2", "space_group": "I-42d", "property": "Bader charges", "method": {"name": "r²SCAN+rVV10, with Bader's analysis of the density", "program": "our DFT code", "known_error": "In our tests on over 100 crystals, our DFT code's and VASP's mean charges of an element differed by 0.01 e in the median, and by about 0.3 e at most, in perchlorates, where our DFT code's match a calculation with all the electrons."}, "notes": ["A Bader charge is not an oxidation state: in a salt it's usually smaller, and in an alloy it also counts how the atoms share the space.", "Our own script averages the atoms' charges, and gives any maximum of the density on a bond between two like atoms of a non-metal or metalloid to those atoms.", "The values leave out spin–orbit coupling.", "The remaining notes are on the crystal's structure and ground state.", "With spin–orbit coupling a gap in r²SCAN+rVV10 is usually too narrow, so it needn't be nearer the real one than the gap without."], "caution": "The crystal's structure or ground state is in some doubt; see the notes after the results.", "structure": {"cell": {"a": 6.28, "c": 12.601}, "sites": [["Zn", "4a", 0, 0, 0], ["Sn", "4b", 0, 0, 0.5], ["Sb", "8d", 0.2233, 0.25, 0.125]], "relaxed_in": "r²SCAN+rVV10", "starting_structure": "a calculated one from the Materials Project"}, "values": {"mean_charges_e": {"Zn": 0.32, "Sn": 0.36, "Sb": -0.34}, "mean_basin_volumes_Å3": {"Zn": 18.9, "Sn": 30.2, "Sb": 37.6}}, "ground_state": {"method": "r²SCAN+rVV10", "program": "our DFT code", "energy_above_hull_meV_per_atom": 0, "magnetic_order": "none"}, "notes_on_the_results": {"notes": ["The remaining notes are on the crystal's structure and ground state.", "In r²SCAN+rVV10, a gap as narrow as this crystal's is often half the real one, or less."]}, "run_times": {"this_property": ["Our DFT code, r²SCAN+rVV10 single point with Bader charges (8 atoms, 147 k-points): 23 s on 4 vCPUs (AMD EPYC)."]}}